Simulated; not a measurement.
{"formula": "BaSr3Mo4O12", "space_group": "P4/nmm", "property": "effective masses", "method": {"name": "r²SCAN+U without spin–orbit coupling or phonons, as the bare bands' conductivity masses, averaged over each edge's carriers at 300 K", "program": "The DFT code and BoltzTraP2 26.3.1"}, "notes": ["A carrier's mass is the harmonic mean over directions.", "The distance to the next band is the least at one k-point, among the states within 0.1 eV of the edge.", "A density-of-states mass is that of one band with both spins which would hold as many carriers.", "The moments are held in their order, which a real crystal may have lost at 300 K. Another order, even of nearly the same energy, can halve or double a heavy mass.", "Values are capped at 50 mₑ. A heavier mass is only rough, and the interpolation's noise can make it far too light.", "The calculated cell is nearly 8 copies of a smaller one. That folds the bands, so the next band can be the same one, brought from another wavevector.", "These masses can depend strongly on the U, and with the same U two codes differed by a quarter in one of our tests. Real carriers in such a crystal may hop as small polarons, which are left out.", "The remaining notes are on the crystal's structure and ground state.", "The gap in r²SCAN+U may be too narrow, but a U on Mo or W can also open a gap in a crystal that is really a metal.", "r²SCAN+U can choose the wrong magnetic order, or give one to a crystal that really has none.", "With a U, an order of the d orbitals can distort a crystal far more than it really does."], "caution": "Some of these results are doubtful; see the notes after them.", "structure": {"origin_choice": 2, "cell": {"a": 5.766, "c": 15.84}, "sites": [["Ba", "2a", 0.75, 0.25, 0], ["Sr", "2b", 0.75, 0.25, 0.5], ["Sr", "4f", 0.75, 0.25, 0.2512], ["Mo", "2c", 0.25, 0.25, 0.1279], ["Mo", "2c", 0.25, 0.25, 0.3755], ["Mo", "2c", 0.25, 0.25, 0.6251], ["Mo", "2c", 0.25, 0.25, 0.8714], ["O", "2c", 0.25, 0.25, 0.2561], ["O", "2c", 0.25, 0.25, 0.4953], ["O", "2c", 0.25, 0.25, 0.7523], ["O", "2c", 0.25, 0.25, 0.9936], ["O", "8j", 0.0046, 0.0046, 0.376], ["O", "8j", 0.0048, 0.0048, 0.8695]], "relaxed_in": "r²SCAN+U (U = 2.7 eV on Mo)", "starting_structure": "a guess, made by putting other elements into another crystal's structure, and relaxing or resizing it with learned potentials"}, "values": {"electron_mass_mₑ": 4.2, "electron_masses_by_direction_mₑ": {"in the ab plane": 3.2, "along c": 10}, "electron_density_of_states_mass_mₑ": 4.7, "effective_density_of_conduction_states_at_300_K_per_cm3": 2.5e+20, "distance_to_the_next_conduction_band_of_its_spin_eV": 0.0, "distance_to_the_conduction_bottom_of_the_other_spin_eV": 0.07, "hole_mass_mₑ": 1.5, "hole_masses_by_direction_mₑ": {"in the ab plane": 1.0, "along c": "over 50"}, "hole_density_of_states_mass_mₑ": 2.7, "effective_density_of_valence_states_at_300_K_per_cm3": 1.1e+20, "distance_to_the_next_valence_band_of_its_spin_eV": 0.0, "distance_to_the_valence_top_of_the_other_spin_eV": 0.02}, "ground_state": {"method": "r²SCAN+U", "program": "dft", "energy_above_hull_meV_per_atom": 21, "magnetic_order": "ferrimagnetic"}, "notes_on_the_results": {"notes": ["Two bands of one spin meet at the conduction bottom, to within 5 meV.", "Holes: 1.02 mₑ in the ab plane and over 14000 along c, with a harmonic mean of 1.54. Their density-of-states mass, that of one band with both spins which would hold as many carriers as all their valleys do, is 2.68 mₑ. Two bands of one spin meet at the edge, to within 5 meV. The other spin's edge lies about 0.02 eV lower.", "The remaining notes are on the crystal's structure and ground state.", "The crystal's relaxation began in space group P4/mmm with 20 atoms in the primitive cell, and didn't keep that symmetry.", "The pattern of the opposed spins is in doubt, since the order that was lowest in rougher runs seems to lack a change of structure by which the ground state gained.", "Against the structure on which the magnetic orders were first compared, the lowest one's relaxation shifts atoms by up to 0.12 Å."], "on_the_method": {"known_error": "We have no test on magnets or on bands as narrow as its electrons', whose masses depend strongly on the functional and the U, and whose real carriers often hop as small polarons."}}, "run_times": {"this_property": ["r²SCAN+U single point with band energies, 7 runs (40 atoms, 100 k-points, spin-polarised): from 25 s (bands at 19 k-points) to 2.4 min (bands at 320 k-points) on 16 vCPUs, summing to 8.9 min.", "BoltzTraP2, band interpolation and Boltzmann transport (40 atoms, 18 bands, 359 irreducible k-points): 8 s on 4 vCPUs (AMD EPYC).", "Together these used 2.4 vCPU-hours."]}}